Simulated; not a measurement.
{"formula": "Ti5H6", "space_group": "Immm", "property": "magnetic ground state among collinear orders", "method": {"name": "r²SCAN", "program": "dft", "known_error": "On metals with no moment on V to Ni or in an f shell in our tests, it told rightly whether a magnet has a net moment or is an antiferromagnet in 4 of 7, gave moments to 7 of 18 that have no magnetic order, and made weak magnets' moments several times too large. Its competing phases and elements may have used any of our builds. Put on one zero, their energies agreed within 0.13 meV per atom in nine of ten, but about one magnetic run in fifty ended in another state."}, "notes": ["The moments are spins alone, and a site's is that within a sphere whose radius is about 0.4 of its atom's shortest bond.", "A label such as Ti1 counts that element's sites, in the structure's order.", "The polarisation is averaged over about 0.1 eV."], "caution": "Some of these results are doubtful; see the notes after them.", "structure": {"cell": {"a": 2.967, "b": 4.498, "c": 15.102}, "sites": [["Ti", "2a", 0, 0, 0], ["Ti", "4i", 0, 0, 0.1954], ["Ti", "4i", 0, 0, 0.4015], ["H", "4h", 0, 0.2497, 0.5], ["H", "8l", 0, 0.2444, 0.3017]], "relaxed_in": "r²SCAN", "starting_structure": "a calculated one from the Alexandria database"}, "values": {"magnetic_order": "ferromagnetic", "kind_of_order_is_decided_in_this_method": false, "net_moment_μB_per_formula_unit": 0.08, "magnetisation_T": 0.01, "site_moments_μB": {"Ti1": 0.06}, "spin_polarisation_at_fermi_level_percent": 3, "list_of_orders": [{"order": "parallel spins", "energy_meV_per_magnetic_atom": 0}, {"order": "no moments", "energy_meV_per_magnetic_atom": 0.6}]}, "ground_state": {"method": "r²SCAN", "program": "dft", "energy_above_hull_meV_per_atom": 11}, "notes_on_the_results": {"notes": ["By their coarse meshes of k-points, the list's energies can be several meV off.", "The crystal's relaxation began in space group C2/m with 11 atoms in the primitive cell, and ended within 0.03 Å of the higher symmetry of space group Immm.", "The magnetic order is undecided, since the lowest states are too close to rank with confidence. The values are for one of them. DFT often gives a metal weak moments that the real one lacks, so this one's may not be real.", "This is the lowest state found from seven collinear starts. The list's distances and energies, per magnetic atom, are from rougher runs with fewer k-points, on the structure relaxed from parallel spins. With the two compared states relaxed and with the full k-points, the best other state lies 0.2 meV per magnetic atom higher. The atoms that count as magnetic here are 1/5 of the Ti."]}}